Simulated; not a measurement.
{"formula": "Ho", "space_group": "P6_3/mmc", "property": "the elastic constants, and the bulk, shear and Young's moduli", "method": {"name": "small strains, starting from the crystal as relaxed in SCAN", "program": "VASP 6.6.1", "run_in": "SCAN", "as_run": ["VASP strained the relaxed crystal, in SCAN."], "in_general": "The cell is strained slightly along each independent direction, its atoms are relaxed, and the elastic constants are read from the stresses, in the ground state's own method and magnetic order. The moduli are Hill's means for a dense polycrystal at 0 K. They say how a perfect crystal gives at first, and nothing of when it yields or breaks. Our DFT code, VASP or ABINIT gives the forces and stresses, and our own scripts fit the constants to them. Outside our DFT code they also relax the atoms, and they correct VASP's stress for its cutoff.", "caveats": ["Our PAW files hold the 4f electrons of Ho in the core, as those of a trivalent ion, so its 4f moments and levels are left out unless a method treats that shell by name."]}, "notes": ["VASP strained the relaxed crystal, in SCAN."], "caution": "Some of these results are doubtful; see the notes after them.", "structure": {"cell": {"a": 3.564, "c": 5.538}, "sites": [["Ho", "2c", "1/3", "2/3", 0.25]], "relaxed_in": "SCAN", "starting_structure": "a measured one from the Crystallography Open Database"}, "values": {"bulk_modulus_in_GPa": null, "shear_modulus_in_GPa": null, "Young's_modulus_in_GPa": null}, "notes_on_the_results": {"notes": ["Stiffness: no reliable result. A strained cell lies 7.0 meV per atom lower than it would if its stress were linear in the strain, so the stresses give no reliable elastic constants. That can happen where a strain lets an open shell's orbitals or spins settle into another state, or where the crystal is near an instability.", "A linear fit to the stresses all the same gives, in GPa, C₁₁ = 79.8, C₁₂ = 25.3, C₁₃ = 27.3, C₃₃ = 45.8, C₄₄ = 24.5 (atoms relaxed under strains of about 2%, x along a and y in the plane of a and b). Hill's mean of those gives a bulk modulus of 39.3 GPa and a shear modulus of 22.8 GPa. These numbers may be far off, and don't count as results."]}, "run_times": {"this_calculation": ["The learned potential PET-OMat, finite-difference Hessian to precondition DFT's relaxation, 5 runs (2 atoms): 1 to 11 s each on 4 vCPUs (AMD EPYC), summing to 24 s.", "VASP, SCAN relaxation in a fixed cell for the elastic constants, 3 runs (2 atoms, 7,935 k-points, spin-polarised, 1 step): 2.9 to 9.3 min each on 16 vCPUs, summing to 17 min.", "VASP, SCAN relaxation in a fixed cell for the elastic constants, 2 runs (2 atoms, 7,935 k-points, spin-polarised, 3 steps): 22 to 45 min each on 32 vCPUs (AMD EPYC).", "Together these used 41 vCPU-hours."]}}